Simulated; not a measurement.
{"series": "Ions by the loss of NH2 from As(NH2)ₙ, in the gas", "what_changes": "the number of NH2 ligands, n", "about": "These values are gathered from the members' own records, and the series may have further members that aren't given here. A pair of members is compared in the methods that have both. The methods disagree on it if two put it in opposite orders, each by more than any stated margin, and it's otherwise too close to tell if one is within that margin. Signs are counted likewise. A percentage is null where the mean size is within the margin. Agreement between methods doesn't show that they're right.", "quantities": [{"quantity": "the threshold at 0 K of dissociative attachment, with the electron on what is lost, in eV", "methods_and_checks": ["A threshold is the least energy that an electron has to bring for the parts at rest, with no barrier or resonance calculated, and a negative one means that the step gives out energy. Single points in PySCF, in a triple-zeta basis with diffuse functions (quadruple zeta for CCSD(T)), on ωB97X-D3(BJ) structures, with a shared spin–orbit shift and, unless the value is vertical, zero-point energy. A member may never have been made. Each ion has the lowest form that any start reached. Other isomers weren't searched for, and may lie lower. Thresholds of attachment aren't checked against measurements."], "members": [{"member": "e⁻ + As(NH2) → As + NH2⁻", "note": "The singlet of As(NH2) lies too close to its triplet to be sure of its spin.", "ωB97M-V": 1.97, "PBE0-D3(BJ)": 2.1, "r²SCAN-D4": 2.07, "B2GP-PLYP-D3(BJ)": 1.93, "CCSD(T)": 1.77}, {"member": "e⁻ + As(NH2)2 → As(NH2) + NH2⁻", "note": "The singlet of As(NH2) lies too close to its triplet to be sure of its spin.", "ωB97M-V": 2.17, "PBE0-D3(BJ)": 2.25, "r²SCAN-D4": 2.18, "B2GP-PLYP-D3(BJ)": 2.14, "CCSD(T)": 2.07}, {"member": "e⁻ + As(NH2)3 → As(NH2)2 + NH2⁻", "ωB97M-V": 2.32, "PBE0-D3(BJ)": 2.36, "r²SCAN-D4": 2.27, "B2GP-PLYP-D3(BJ)": 2.31, "CCSD(T)": 2.31}], "agreement": {"margin": 0.05, "all methods": {"on_each_member's_sign": {"agree": 3, "disagree": 0}, "on_each_pair's_order": {"agree": 3, "disagree": 0}}, "PBE0-D3(BJ) against ωB97M-V": {"on_each_member's_sign": {"agree": 3, "disagree": 0}, "on_each_pair's_order": {"agree": 3, "disagree": 0}, "mean_difference": 0.0833, "mean_absolute_difference_as_percent_of_the_mean_size": 3.9, "mean_absolute_difference_in_changes_between_members_as_percent_of_their_mean_size": 25.7}, "r²SCAN-D4 against ωB97M-V": {"on_each_member's_sign": {"agree": 3, "disagree": 0}, "on_each_pair's_order": {"agree": 3, "disagree": 0}, "mean_difference": 0.02, "mean_absolute_difference_as_percent_of_the_mean_size": 2.5, "mean_absolute_difference_in_changes_between_members_as_percent_of_their_mean_size": 42.9}, "B2GP-PLYP-D3(BJ) against ωB97M-V": {"on_each_member's_sign": {"agree": 3, "disagree": 0}, "on_each_pair's_order": {"agree": 3, "disagree": 0}, "mean_difference": -0.0267, "mean_absolute_difference_as_percent_of_the_mean_size": 1.2, "mean_absolute_difference_in_changes_between_members_as_percent_of_their_mean_size": 8.6}, "CCSD(T) against ωB97M-V": {"on_each_member's_sign": {"agree": 3, "disagree": 0}, "on_each_pair's_order": {"agree": 3, "disagree": 0}, "mean_difference": -0.103, "mean_absolute_difference_as_percent_of_the_mean_size": 4.8, "mean_absolute_difference_in_changes_between_members_as_percent_of_their_mean_size": 54.3}}}, {"quantity": "the threshold at 0 K of dissociative ionisation, in eV", "methods_and_checks": ["A threshold is the least energy that an electron has to bring for the parts at rest, with no barrier or resonance calculated, and a negative one means that the step gives out energy. Single points in PySCF, in a triple-zeta basis with diffuse functions (quadruple zeta for CCSD(T)), on ωB97X-D3(BJ) structures, with a shared spin–orbit shift and, unless the value is vertical, zero-point energy. A member may never have been made. Each ion has the lowest form that any start reached. Other isomers weren't searched for, and may lie lower. The check that follows covers only the members that are marked as within it. On 16 measured thresholds of dissociative ionisation (of halomethanes, three hydrides and three carbonyls), ωB97M-V is off by a mean of 0.25 eV (2.1%), which passes the limit of 3% that was set beforehand, as do its trends."], "members": [{"member": "e⁻ + As(NH2) → As⁺ + NH2 + 2 e⁻", "note": "The singlet of As(NH2) lies too close to its triplet to be sure of its spin. One determinant may give only part of the spin–orbit lowering of the free As⁺, so thresholds that produce it may be too high.", "ωB97M-V": 12.25, "PBE0-D3(BJ)": 12.46, "r²SCAN-D4": 12.57, "B2GP-PLYP-D3(BJ)": 12.26, "CCSD(T)": 12.29}, {"member": "e⁻ + As(NH2)2 → As(NH2)⁺ + NH2 + 2 e⁻", "ωB97M-V": 10.28, "PBE0-D3(BJ)": 10.35, "r²SCAN-D4": 10.3, "B2GP-PLYP-D3(BJ)": 10.24, "CCSD(T)": 10.29}, {"member": "e⁻ + As(NH2)3 → As(NH2)2⁺ + NH2 + 2 e⁻", "ωB97M-V": 9.31, "PBE0-D3(BJ)": 9.29, "r²SCAN-D4": 9.18, "B2GP-PLYP-D3(BJ)": 9.27, "CCSD(T)": 9.39}], "agreement": {"margin": 0.05, "all methods": {"on_each_member's_sign": {"agree": 3, "disagree": 0}, "on_each_pair's_order": {"agree": 3, "disagree": 0}}, "PBE0-D3(BJ) against ωB97M-V": {"on_each_member's_sign": {"agree": 3, "disagree": 0}, "on_each_pair's_order": {"agree": 3, "disagree": 0}, "mean_difference": 0.0867, "mean_absolute_difference_as_percent_of_the_mean_size": 0.9, "mean_absolute_difference_in_changes_between_members_as_percent_of_their_mean_size": 7.8}, "r²SCAN-D4 against ωB97M-V": {"on_each_member's_sign": {"agree": 3, "disagree": 0}, "on_each_pair's_order": {"agree": 3, "disagree": 0}, "mean_difference": 0.07, "mean_absolute_difference_as_percent_of_the_mean_size": 1.5, "mean_absolute_difference_in_changes_between_members_as_percent_of_their_mean_size": 15.3}, "B2GP-PLYP-D3(BJ) against ωB97M-V": {"on_each_member's_sign": {"agree": 3, "disagree": 0}, "on_each_pair's_order": {"agree": 3, "disagree": 0}, "mean_difference": -0.0233, "mean_absolute_difference_as_percent_of_the_mean_size": 0.3, "mean_absolute_difference_in_changes_between_members_as_percent_of_their_mean_size": 1.7}, "CCSD(T) against ωB97M-V": {"on_each_member's_sign": {"agree": 3, "disagree": 0}, "on_each_pair's_order": {"agree": 3, "disagree": 0}, "mean_difference": 0.0433, "mean_absolute_difference_as_percent_of_the_mean_size": 0.4, "mean_absolute_difference_in_changes_between_members_as_percent_of_their_mean_size": 2.4}}}, {"quantity": "the threshold at 0 K of dissociative attachment, with the electron on what remains, in eV", "methods_and_checks": ["A threshold is the least energy that an electron has to bring for the parts at rest, with no barrier or resonance calculated, and a negative one means that the step gives out energy. Single points in PySCF, in a triple-zeta basis with diffuse functions (quadruple zeta for CCSD(T)), on ωB97X-D3(BJ) structures, with a shared spin–orbit shift and, unless the value is vertical, zero-point energy. A member may never have been made. Each ion has the lowest form that any start reached. Other isomers weren't searched for, and may lie lower. Thresholds of attachment aren't checked against measurements."], "members": [{"member": "e⁻ + As(NH2) → As⁻ + NH2", "note": "The singlet of As(NH2) lies too close to its triplet to be sure of its spin.", "ωB97M-V": 1.85, "PBE0-D3(BJ)": 1.85, "r²SCAN-D4": 1.75, "B2GP-PLYP-D3(BJ)": 1.87, "CCSD(T)": 1.78}, {"member": "e⁻ + As(NH2)2 → As(NH2)⁻ + NH2", "ωB97M-V": 2.13, "PBE0-D3(BJ)": 2.13, "r²SCAN-D4": 2.04, "B2GP-PLYP-D3(BJ)": 2.14, "CCSD(T)": 2.09}, {"member": "e⁻ + As(NH2)3 → As(NH2)2⁻ + NH2", "ωB97M-V": 2.38, "PBE0-D3(BJ)": 2.38, "r²SCAN-D4": 2.3, "B2GP-PLYP-D3(BJ)": 2.39, "CCSD(T)": 2.37}], "agreement": {"margin": 0.05, "all methods": {"on_each_member's_sign": {"agree": 3, "disagree": 0}, "on_each_pair's_order": {"agree": 3, "disagree": 0}}, "PBE0-D3(BJ) against ωB97M-V": {"on_each_member's_sign": {"agree": 3, "disagree": 0}, "on_each_pair's_order": {"agree": 3, "disagree": 0}, "mean_difference": 0.0, "mean_absolute_difference_as_percent_of_the_mean_size": 0.0, "mean_absolute_difference_in_changes_between_members_as_percent_of_their_mean_size": 0.0}, "r²SCAN-D4 against ωB97M-V": {"on_each_member's_sign": {"agree": 3, "disagree": 0}, "on_each_pair's_order": {"agree": 3, "disagree": 0}, "mean_difference": -0.09, "mean_absolute_difference_as_percent_of_the_mean_size": 4.2, "mean_absolute_difference_in_changes_between_members_as_percent_of_their_mean_size": 3.8}, "B2GP-PLYP-D3(BJ) against ωB97M-V": {"on_each_member's_sign": {"agree": 3, "disagree": 0}, "on_each_pair's_order": {"agree": 3, "disagree": 0}, "mean_difference": 0.0133, "mean_absolute_difference_as_percent_of_the_mean_size": 0.6, "mean_absolute_difference_in_changes_between_members_as_percent_of_their_mean_size": 1.9}, "CCSD(T) against ωB97M-V": {"on_each_member's_sign": {"agree": 3, "disagree": 0}, "on_each_pair's_order": {"agree": 3, "disagree": 0}, "mean_difference": -0.04, "mean_absolute_difference_as_percent_of_the_mean_size": 1.9, "mean_absolute_difference_in_changes_between_members_as_percent_of_their_mean_size": 11.3}}}]}